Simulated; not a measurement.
{"formula": "Li4YTaO6", "space_group": "C2", "property": "spin–orbit splittings at the band edges", "method": {"name": "r²SCAN with spin–orbit coupling", "program": "dft", "known_error": "In our tests on 11 semiconductors with no atom heavier than tellurium, r²SCAN's split-off energies were typically 5% under the measured ones (in Carrier and Wei, arXiv:cond-mat/0403409), while its gaps are usually too narrow, and its spin splittings have had only one test against measurement (Sakano et al., arXiv:1205.3005)."}, "notes": ["The bands, and so the gap, were made self-consistent with spin–orbit coupling, with no atom moved.", "Coordinates of k are in the reciprocal axes of the conventional cell.", "The remaining notes are on the crystal's structure and ground state.", "In a wide-gap oxide of Ti, V, Nb, Ta, Mo or W, the gap in r²SCAN is typically 0 to 15% below the measured edge of absorption, by our tests."], "structure": {"cell": {"a": 5.411, "b": 9.578, "c": 5.167, "beta": 108.48}, "sites": [["Li", "2a", 0, 0, 0], ["Li", "2a", 0, 0.3147, 0], ["Li", "2a", 0, 0.6081, 0], ["Li", "2b", 0, 0.1373, 0.5], ["Y", "2b", 0, 0.803, 0.5], ["Ta", "2b", 0, 0.4709, 0.5], ["O", "4c", 0.2194, 0.3248, 0.7332], ["O", "4c", 0.233, 0.4722, 0.2683], ["O", "4c", 0.2216, 0.6226, 0.7352]], "relaxed_in": "r²SCAN", "starting_structure": "a calculated one from the Open Quantum Materials Database"}, "values": {"r²SCAN_gap_without_the_coupling_eV": 4.84, "r²SCAN_gap_with_the_coupling_eV": 4.81, "valence_top_at": "near k = (0.29, 0.02, −0.06)", "conduction_bottom_at": "zone-boundary point k = (0, 1, 0)", "valence_spin_splitting_meV": 4, "conduction_spin_splitting_meV": 0, "conduction_spin_splitting_coefficient_α_eV_Å": 0.1}, "ground_state": {"method": "r²SCAN", "program": "dft", "energy_above_hull_meV_per_atom": 63, "magnetic_order": "none"}, "notes_on_the_results": {"notes": ["Without the coupling, neither edge is a threefold level that lies clear of the other bands, so no split-off energy is given.", "Spins at the valence edge: the band's two branches lie 4.1 meV apart. The edge is a valley away from the k-points at which time reversal makes them meet, so it has no linear coefficient. Of such points the band comes nearest to the edge at Γ, 17 meV lower, near which its branches part by 2αk, with α of 0.14 eV Å roughly along [2 0 3] and next to nothing across it.", "Spins at the conduction edge: the band's two branches lie within 1 meV of each other. Near the zone-boundary point k = (0, 1, 0) they part by 2αk, with a linear coefficient α of 0.10 eV Å along [0 1 0] and next to nothing across it. The spins keep mostly to one axis, along [0 1 0]. Their component along it makes up 99% of their squared length, with each direction of k weighted by its splitting squared. Rashba's pattern makes up 0% of the spins' squared length, with the same weights."]}, "run_times": {"this_property": ["r²SCAN+SOC single point with band energies (12 atoms, 80 k-points, with a search for the band edges over many further k-points): 11 s on 16 vCPUs (AMD EPYC)."]}}